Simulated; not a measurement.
{"material": "amorphous Bi₆₉Al₂₁Si₁₀ oxide", "nominal_atomic_percent": {"Al": 8.24, "Bi": 27.06, "O": 60.78, "Si": 3.92}, "how_its_cells_were_made": "The learned potential PET-MAD-S 1.6 cooled 6 melts of about 99 atoms (starting temperature 3600 to 4100 K) at 79 to 89 K/ps, with its pressure corrected to DFT's, to 45% of their starting temperature, and then to 300 K in a few ps. VASP, in r²SCAN+rVV10 without spin, then relaxed each glass's atoms and volume at 0 K. Springs kept the hot anions from pairing. So fast a quench leaves more disorder than a real glass has, and the composition may really crystallise or unmix.", "cell": "Number 1 of 6. One cell's values scatter about the glass's.", "atoms_in_the_cell": {"Al": 8, "Bi": 26, "O": 59, "Si": 4}, "structure": {"method": "A learned potential's quench, last relaxed in r²SCAN+rVV10 by our DFT code.", "cubic_cell_side_angstrom": 11.571, "positions_angstrom": {"Al": [[1.26, 2.0, 1.47], [2.55, 0.75, 10.19], [10.66, 11.31, 4.44], [10.92, 4.27, 8.3], [11.24, 9.83, 7.12], [4.59, 9.41, 3.45], [7.2, 7.92, 2.73], [1.94, 4.66, 6.27]], "Bi": [[7.89, 11.43, 0.7], [7.87, 10.48, 6.68], [10.22, 9.19, 2.05], [9.12, 2.32, 2.61], [4.47, 1.54, 1.4], [5.04, 3.97, 8.7], [4.47, 6.89, 5.41], [11.13, 5.89, 0.4], [7.73, 5.78, 0.13], [2.56, 0.13, 4.33], [11.17, 0.1, 10.56], [1.73, 9.56, 0.65], [3.79, 10.18, 7.63], [0.72, 1.53, 7.45], [1.73, 3.98, 10.16], [2.61, 4.86, 2.42], [8.58, 3.22, 6.25], [8.99, 6.94, 6.72], [1.13, 7.97, 4.75], [5.62, 7.34, 8.91], [6.59, 0.88, 4.42], [9.17, 8.83, 9.74], [5.41, 9.06, 0.17], [5.94, 0.33, 9.14], [6.0, 4.48, 2.98], [9.9, 5.86, 3.75]], "O": [[10.14, 3.21, 4.68], [1.03, 4.42, 7.74], [5.63, 11.07, 7.03], [10.13, 10.5, 5.91], [0.06, 0.89, 0.85], [0.11, 2.72, 2.76], [4.6, 8.21, 7.26], [1.52, 3.66, 0.74], [6.02, 8.5, 3.87], [1.13, 1.7, 9.62], [4.99, 9.93, 9.4], [9.25, 5.19, 1.43], [3.54, 3.92, 6.4], [6.66, 6.42, 1.92], [2.48, 1.53, 2.76], [3.25, 1.3, 5.99], [11.54, 7.6, 1.9], [1.17, 3.66, 5.04], [4.13, 6.03, 10.25], [5.33, 2.21, 11.04], [8.08, 10.64, 8.72], [8.85, 7.7, 3.31], [5.5, 2.49, 7.18], [11.55, 10.08, 3.5], [0.06, 11.21, 8.12], [5.08, 2.51, 4.56], [7.04, 3.79, 0.78], [10.34, 8.58, 8.0], [7.97, 1.64, 11.04], [10.8, 6.95, 5.44], [10.47, 2.65, 7.63], [5.96, 11.1, 11.52], [7.26, 9.1, 1.39], [9.39, 0.39, 3.43], [5.8, 5.62, 7.68], [9.63, 5.21, 7.62], [3.02, 6.42, 1.11], [9.66, 6.99, 10.98], [11.2, 9.65, 0.02], [1.68, 10.82, 10.49], [2.9, 8.35, 10.92], [7.1, 1.12, 2.15], [4.32, 5.62, 3.58], [4.54, 11.13, 3.87], [6.95, 3.75, 9.7], [11.21, 4.25, 10.05], [3.42, 8.57, 4.49], [7.83, 7.57, 8.76], [2.34, 6.31, 5.75], [1.5, 6.16, 10.51], [2.73, 1.4, 0.23], [1.13, 9.26, 6.34], [8.34, 5.38, 5.08], [7.69, 2.73, 4.16], [7.99, 0.96, 6.25], [4.32, 3.69, 1.79], [4.15, 9.53, 1.74], [3.75, 0.7, 8.96], [0.17, 1.13, 4.91]], "Si": [[4.33, 2.54, 6.02], [2.93, 6.71, 11.08], [6.85, 2.82, 11.05], [0.09, 2.7, 4.36]]}}, "density": {"method": "The volume that VASP's r²SCAN+rVV10 gave after the learned potential's quench.", "known_error": "It was 4% from the measured density (root mean square) in 45 oxide glasses and dense films.", "g_per_cm3": 7.19}, "thermal_conductivity": {"method": "Calculated by the harmonic theory of Allen and Feldman, in r²SCAN+rVV10 without spin, by our plane-wave PAW DFT code. That relaxed the cell's atoms again at its volume, to 0.003 eV/Å, and found its force constants by perturbation theory, at 500 eV and Γ. They were interpolated to 4×4×4 wavevectors, with the long-ranged forces of the Born charges. A mode's diffusivity sums its couplings to the others by the heat flux, and we gave that sum's delta function a Gaussian's standard deviation of 1 meV, which is four spacings of the lower half of the modes. The modes have Bose–Einstein statistics, and the structure is frozen at every temperature. Anharmonicity, the long free paths of sound waves, any electrons' heat and a film's interfaces are left out.", "known_error": "It usually reads low, and it failed its check on films. For about 55 bulk oxide glasses at room temperature, it gave a median 0.8 of the measured value, and 0.65 to 1.1 for eight in ten. About a quarter of those were measured as diffusivities, which we multiplied by our own heat capacities. For 19 oxide and nitride films the median was 0.8 too, but that range was 0.5 to 1.6, and it predicted the changes between one laboratory's films no better than assuming none. In–Zn and In–Ga–Zn oxides read 0.45 to 0.75, and no oxide of Hf or Zr could be checked. Other temperatures are nearly unchecked, and the cold values can be much lower still, as Si₃N₄'s was at 100 K.", "at_300_k_w_per_m_k": 0.474, "along_x_y_and_z_at_300_k_w_per_m_k": [0.475, 0.479, 0.47], "by_temperature_w_per_m_k": {"100 K": 0.254, "150 K": 0.338, "200 K": 0.4, "250 K": 0.444, "300 K": 0.474, "400 K": 0.512, "500 K": 0.533, "600 K": 0.546}}, "dielectric_response": {"method": "Perturbation theory in r²SCAN+rVV10 by our DFT code, on a shifted 2×2×2 mesh, with the ions' part from the harmonic modes at Γ. One soft mode can dominate that part in a cell.", "known_error": "These weren't themselves checked against measurements. In 356 oxide cells both constants were a median 2% above those of a method in VASP, whose static constant erred by about 25% against measured oxides. That one was 1.6 to 1.8 times too high for five of nine films with much La or Zr, and only 0.4 to 0.6 of the four highest measured constants, those of Nb₂O₅, SrTa₂O₆, LaLuO₃ and a bismuth borate.", "electronic_dielectric_constant": 4.47, "static_dielectric_constant": 20.5, "mean_born_charges_e": {"Al": 2.9, "Bi": 3.86, "O": -2.32, "Si": 3.33}}, "run_times": ["r²SCAN+rVV10 relaxation, perturbation theory with a field and Allen–Feldman sums in our DFT code (97 atoms): 766 s on 16 vCPUs (AMD EPYC)."]}